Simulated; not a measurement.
{"formula": "TiO2", "space_group": "Pbcn", "property": "point defect", "of": {"defect": "F on O's site"}, "method": {"name": "DD-RSH-CAM supercell at one k-point, with the atoms held where r²SCAN left them after a search in PBEsol, and corrected for its size", "program": "Our DFT code for the hybrid's energies, with VASP 6.6.1 for the search and the defect's orbitals, our DFT code for the band gap and the permittivities, and pydefect 0.10.1 for the correction", "known_error": "Seventeen donors' levels were 0.19 eV from measured ones on average, but the six deeper than 0.1 eV were 0.4 off and the worst 1.7. Those checks against measurement, and any on this hybrid's levels in the notes, took its energies from VASP, and weren't repeated with our DFT code's, which are used here."}, "notes": ["Charges from +1 to −1 were calculated, in a supercell of 96 atoms whose images lie 10.6 Å apart. There, at one mean-value k-point, away from Γ, VASP relaxed ten defect structures with PBEsol, and then, with r²SCAN, the best at each charge that the defect held. A relaxation stops, often at its first step in the second functional, once it is predicted to gain under 4 meV more in the first or 8 meV in the second, and that gain is counted. One that runs out of steps may have up to 50 meV left. The size correction (after Kumagai and Oba) uses a static permittivity of 31 to 88 by axis.", "Only the nearest neighbours are listed, so longer bonds may be left out.", "The remaining notes are on the crystal's structure and ground state.", "A real form can lie above another if it is made at high pressure or temperature. DFT can also misrank two forms, as r²SCAN puts rutile above anatase, and hcp Co above bcc.", "In a wide-gap oxide of Ti, V, Nb, Ta, Mo or W, the gap in r²SCAN is typically 0 to 15% below the measured edge of absorption, by our tests."], "caution": "Some of these results are doubtful; see the notes after them.", "values": {"host_band_gap_eV": 4.88, "stable_charges": [1, 0], "further_charges_may_be_stable": true, "transition_levels": [{"charges": "+1/0", "above_valence_band_eV": 3.9, "below_conduction_band_eV": 0.98}]}, "structure": {"cell": {"a": 4.545, "b": 5.513, "c": 4.894}, "sites": [["Ti", "4c", 0, 0.1757, 0.25], ["O", "8d", 0.2289, 0.1182, 0.5808]], "relaxed_in": "r²SCAN", "starting_structure": "a measured one from the Crystallography Open Database"}, "ground_state": {"method": "r²SCAN", "program": "our DFT code", "energy_above_hull_meV_per_atom": 8, "magnetic_order": "none"}, "notes_on_the_results": {"notes": ["VASP then ran DD-RSH-CAM on two of the defect's structures and on the perfect cell, with the atoms held. Those are the states that were stable in r²SCAN or might become so, and the hybrid hasn't tested any other charge. The valence-band top is the perfect cell's highest level, moved by r²SCAN's step from its k-point to the true top, and the gap of 4.9 eV is DD-RSH-CAM's by our DFT code. DD-RSH-CAM's share of exact exchange falls from 100% at short range to 15% at long range, which is the inverse of the crystal's electronic permittivity, and is half way between at 0.3 Å. Where a band edge is made of d levels whose shell isn't full, DD-RSH-CAM's gap can be far too wide: by 1 to 3 eV in the monoxides from MnO to NiO (Liu et al., 2020, J. Phys.: Condens. Matter 32, 015502). In our tests it is 0.7 eV too wide in TiO₂, whose shell is empty, and in LiCoO₂, whose cobalt has no moment, it is 6.5 eV where HSE06 gives 4.2. Our DFT code then ran each of VASP's DD-RSH-CAM supercells again, with its own PAW files, starting from VASP's spins, and sought no other spin. The hybrid's energies and forces, the potentials for its size corrections and the perfect cell's levels are all our DFT code's. VASP's runs give only the shapes and heights of the defect's orbitals, which decide whether a state counts, and the atoms' shares of the spin.", "As the Fermi level rises through the gap, the defect's charge goes from +1 to 0. (+1/0) lies 3.90 eV above the valence-band top and 0.98 eV below the conduction-band bottom. No negative state was found to be stable in the gap (but no starting structure put a second electron into the first one's distortion).", "Counting from the valence-band top, the study from r²SCAN's energies, in HSE06's gap of 4.2 eV, has (+1/0) at 3.77 eV. That puts (+1/0) 0.42 eV below HSE06's conduction-band bottom. That study's energy at a charge of 0 isn't plain r²SCAN's, whose self-interaction tends to spread a carrier. The trapped electron's energy is taken from its orbital, as calculated in the same structure without that carrier. That study's figures are by VASP.", "At a charge of +1, it has 3 Ti at 2.06 to 2.22 Å, where O had 3 Ti at 1.87 to 2.10 Å. At a charge of 0, with one unpaired electron and 85% of the atoms' spin on one Ti, it has 3 Ti at 2.03 to 2.20 Å, where O had 3 Ti at 1.87 to 2.10 Å.", "At a charge of 0, DD-RSH-CAM leaves a force of 1.1 eV/Å, net of any in the perfect cell, on an atom, so that state might gain up to some tenths of an eV by relaxing. With self-interaction taken out, the study in r²SCAN traps an electron 0.42 eV from the conduction-band bottom, at a charge of 0. Methods can differ by half an eV or more on such a carrier, even on one structure.", "At a charge of −1 the extra electrons spread widely from each of the search's usual starting structures that settled in PBEsol, whose conduction band lies too low. So four distorted starting structures were relaxed again at a k-point where that band lies 0.10 eV higher. None gave a settled structure with those electrons localised in the gap. A DX centre isn't ruled out.", "The remaining notes are on the crystal's structure and ground state.", "The crystal lies 8 meV per atom above another structure of this formula, a measured one (COD 7206075) in space group I4_1/amd."]}, "run_times": {"this_property": ["Our DFT code, r²SCAN DFPT permittivity and Born charges with their ground state (12 atoms, 72 k-points, further k-points of its own for the field's response): 8 s on 16 vCPUs (AMD EPYC).", "Our DFT code, RPA@r²SCAN dielectric matrix at one q-point with its ground state (12 atoms, 4 k-points, 1,101 empty bands, 150 eV screening cutoff): 17 s on 16 vCPUs (AMD EPYC).", "Our DFT code, DD-RSH-CAM single point (12 atoms, 54 k-points): 21 s on 16 vCPUs (AMD EPYC).", "Our DFT code, DD-RSH-CAM's screened stand-in single point with band energies (12 atoms, 54 k-points, bands at 4 k-points): 43 s on 16 vCPUs (AMD EPYC).", "Our DFT code, r²SCAN single point (12 atoms, 72 k-points): 7 s on 4 vCPUs (AMD EPYC).", "Our DFT code, HSE06 single point with band energies (12 atoms, 54 k-points, bands at 4 k-points): 35 s on 16 vCPUs (AMD EPYC).", "Our DFT code, r²SCAN single point with band energies (12 atoms, 192 k-points, bands at 4 k-points): 8 s on 4 vCPUs (AMD EPYC).", "Our DFT code, r²SCAN DFPT Γ-point phonons, permittivity and Born charges with their ground state (12 atoms, 72 k-points, further k-points of its own for the field's response): 19 s on 16 vCPUs (AMD EPYC).", "pydefect, finite-size charge corrections, 17 runs: 2 to 4 s each on 4 vCPUs (AMD EPYC), summing to 43 s.", "Our DFT code, DD-RSH-CAM single point of a supercell, 3 runs (96 atoms, 1 k-point): from 10 min to 50 min (spin-polarised) on 4 vCPUs (Intel Xeon), summing to 72 min.", "Its runs, timed or not, include those on the perfect crystal, and the semilocal search for the defect's structures."]}}